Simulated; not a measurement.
{"formula": "SrLu2O4", "space_group": "Pnma", "property": "point defect", "of": {"defect": "O vacancy", "site": ["O", "4c", 0.4816, 0.25, 0.2832]}, "method": {"name": "DD-RSH-CAM supercell at one k-point, with the atoms held where r²SCAN left them after a search in PBEsol, and corrected for its size", "program": "VASP 6.6.1, with our DFT code for the band gap and the permittivities, and pydefect 0.10.1 for the correction", "known_error": "Seven anion vacancies' levels were 0.2 eV from measured ones on average."}, "notes": ["In our tests on nine oxides of Zn, Cd or main-group metals, DD-RSH-CAM's gap was always wider than the measured one, by 0.7 eV on average. So this gap may be too wide, and levels may lie nearer one edge or both than is given.", "The remaining notes are on the crystal's structure and ground state.", "The gap in r²SCAN is typically 20 to 30% too narrow, by our tests."], "caution": "Some of these results are doubtful; see the notes after them.", "structure": {"cell": {"a": 9.965, "b": 3.331, "c": 11.73}, "sites": [["Sr", "4c", 0.2462, 0.25, 0.1508], ["Lu", "4c", 0.0739, 0.25, 0.3883], ["Lu", "4c", 0.0786, 0.25, 0.8912], ["O", "4c", 0.0757, 0.25, 0.5762], ["O", "4c", 0.2902, 0.25, 0.8306], ["O", "4c", 0.3776, 0.25, 0.521], ["O", "4c", 0.4816, 0.25, 0.2832]], "relaxed_in": "r²SCAN", "starting_structure": "a calculated one from the Open Quantum Materials Database"}, "values": {"host_band_gap_eV": 6.78, "stable_charges": [2, 1, 0], "further_charges_may_be_stable": true, "transition_levels": [{"charges": "+2/+1", "above_valence_band_eV": 3.72, "below_conduction_band_eV": 3.06}, {"charges": "+1/0", "above_valence_band_eV": 4.94, "below_conduction_band_eV": 1.83}]}, "ground_state": {"method": "r²SCAN", "program": "our DFT code", "energy_above_hull_meV_per_atom": 0, "magnetic_order": "none"}, "notes_on_the_results": {"notes": ["Charges from +2 to 0 were calculated, in a supercell of 84 atoms whose images lie 10.0 Å apart. There, at one mean-value k-point, away from Γ, VASP relaxed eight defect structures with PBEsol, and then, with r²SCAN, the best at each charge that the defect held. A relaxation stops, often at its first step in the second functional, once it is predicted to gain under 4 meV more in the first or 8 meV in the second, and that gain is counted. One that runs out of steps may have up to 50 meV left. The size correction (after Kumagai and Oba) uses a static permittivity of 15.9 to 17.7 by axis. Of three sites it is on the one that is lowest at a charge of +2, by 0.01 and 0.83 eV in PBEsol. Its other charges were started only there, and on another site its levels may differ. Of the four sites that O has, only three were calculated.", "VASP then ran DD-RSH-CAM on three of the defect's structures and on the perfect cell, with the atoms held. Those are the states that were stable in r²SCAN or might become so, and the hybrid hasn't tested any other charge. The valence-band top is the perfect cell's highest level, moved by r²SCAN's step from its k-point to the true top, and the gap of 6.8 eV is DD-RSH-CAM's by our DFT code. DD-RSH-CAM's share of exact exchange falls from 100% at short range to 25% at long range, which is the inverse of the crystal's electronic permittivity, and is half way between at 0.3 Å.", "As the Fermi level rises through the gap, the defect's charge goes from +2 to +1, then 0. (+2/+1) lies 3.72 eV above the valence-band top and 3.06 eV below the conduction-band bottom. (+1/0) lies 4.94 eV above the valence-band top and 1.83 eV below the conduction-band bottom. No negative state was found to be stable in the gap.", "Counting from the valence-band top, the study from r²SCAN's energies, in HSE06's gap of 5.3 eV, has (+2/+1) at 2.82 eV; (+1/0) at 4.00 eV. That puts (+2/+1) 2.48 eV and (+1/0) 1.30 eV below HSE06's conduction-band bottom.", "At a charge of +2, its 3 nearest Lu (at first 2.18 to 2.21 Å away) move about 0.25 Å outwards. At a charge of +1, with one unpaired electron and 54% of the atoms' spin on three Lu, its 3 nearest Lu (at first 2.18 to 2.21 Å away) move about 0.1 Å outwards. At a charge of 0, its 3 nearest Lu (at first 2.18 to 2.21 Å away) move about 0.05 Å inwards.", "No run was made at a negative charge, since the search stops where PBEsol shows no level of the defect's own for more electrons, so such a state isn't ruled out.", "The remaining notes are on the crystal's structure and ground state.", "Learned potentials relaxed some other structures of this formula and put them higher, and DFT didn't calculate them, so one may still be lower."]}, "run_times": {"this_property": ["Our DFT code, r²SCAN DFPT permittivity and Born charges with their ground state (28 atoms, 24 k-points, further k-points of its own for the field's response): 74 s on 16 vCPUs (AMD EPYC).", "Our DFT code, RPA@r²SCAN dielectric matrix at one q-point with its ground state (28 atoms, 3 k-points, 1,624 empty bands, 150 eV screening cutoff): 67 s on 16 vCPUs (AMD EPYC).", "Our DFT code, DD-RSH-CAM single point (28 atoms, 12 k-points): 2.3 min on 16 vCPUs (AMD EPYC).", "Our DFT code, r²SCAN single point (28 atoms, 24 k-points): 17 s on 4 vCPUs (AMD EPYC).", "Our DFT code, HSE06 single point (28 atoms, 12 k-points): 86 s on 16 vCPUs (AMD EPYC).", "Our DFT code, r²SCAN single point with band energies (28 atoms, 48 k-points, bands at 4 k-points): 30 s on 4 vCPUs (AMD EPYC).", "Our DFT code, r²SCAN DFPT Γ-point phonons, permittivity and Born charges with their ground state (28 atoms, 24 k-points, further k-points of its own for the field's response): 2.2 min on 16 vCPUs (AMD EPYC).", "pydefect, finite-size charge corrections, 10 runs: 2 to 4 s each on 4 vCPUs (AMD EPYC), summing to 26 s.", "Its runs, timed or not, include those on the perfect crystal, and the semilocal search for the defect's structures."]}}